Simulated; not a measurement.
{"formula": "AgCuZnSiTe4", "space_group": "I-4", "property": "point defect", "of": {"defect": "Cu on Zn's site"}, "method": {"name": "r²SCAN+rVV10 supercell at one k-point, searched from several starting structures in PBEsol, corrected for its size, and set against HSE06's band edges", "program": "VASP 6.6.1, with our DFT code for the band edges and the permittivity, and pydefect 0.10.1 for the correction", "known_error": "This sort of defect wasn't checked systematically, but donors' levels deeper than 0.1 eV were 0.4 eV from measured ones on average, and anion vacancies' 0.6 eV; formation energies were 0.5 eV off for Schottky and Frenkel pairs, nearly all in halides, and a like calculation of neutral oxygen vacancies was 0.8 eV off."}, "notes": ["Where Cu has a partly filled d or f shell, its levels are less sure, since r²SCAN misplaces such a shell.", "Only the nearest neighbours are listed, so longer bonds may be left out.", "The remaining notes are on the crystal's structure and ground state.", "The ground state's two gaps alone don't show whether spin–orbit coupling has inverted the bands.", "r²SCAN+rVV10 puts Cu's and Ag's filled d levels too high, so such a compound's gap is typically 0.6 to 1.1 eV too narrow, and can close.", "With spin–orbit coupling a gap in r²SCAN+rVV10 is usually too narrow, unless the bands are inverted, so it needn't be nearer the real one than the gap without."], "caution": "Some of these results are doubtful; see the notes after them.", "values": {"host_band_gap_eV": 0.98, "stable_charges": [0, -1], "transition_levels": [{"charges": "0/-1", "above_valence_band_eV": 0.04, "below_conduction_band_eV": 0.94, "kind": "shallow acceptor"}], "formation_energy_with_fermi_level_at_valence_band_top_eV": {"0": 0.31, "-1": 0.35}, "formation_energy_with_fermi_level_in_mid_gap_eV": -0.14, "growth_for_these_energies": {"favours_the_defect": "most", "chemical_potentials_from_elements_at_0_K_eV": {"Cu": -0.22, "Zn": -1.06}, "in_equilibrium_with": ["the phases into which the crystal would decompose, in its place", "solid Si₂Te₃ from our own calculations", "solid SiTe₂ (structure by analogy)", "solid ZnTe from the Materials Project", "solid Cu₃SiTe₄ from Alexandria"]}}, "structure": {"cell": {"a": 6.038, "c": 12.176}, "sites": [["Ag", "2a", 0, 0, 0], ["Cu", "2b", 0, 0, 0.5], ["Zn", "2c", 0, 0.5, 0.25], ["Si", "2d", 0, 0.5, 0.75], ["Te", "8g", 0.228, 0.2461, 0.6266]], "relaxed_in": "r²SCAN+rVV10", "starting_structure": "a calculated one from the Open Quantum Materials Database"}, "ground_state": {"method": "r²SCAN+rVV10", "program": "our DFT code", "energy_above_hull_meV_per_atom": 28, "magnetic_order": "none"}, "notes_on_the_results": {"notes": ["Charges from +1 to −3 were calculated, in a supercell of 48 atoms whose images lie 11.3 Å apart. There, at one mean-value k-point, away from Γ, VASP relaxed 15 defect structures with PBEsol, and then, with r²SCAN+rVV10, the best at each charge that the defect held. A relaxation stops, often at its first step in the second functional, once it is predicted to gain under 4 meV more in the first or 8 meV in the second, and that gain is counted. One that runs out of steps may have up to 50 meV left. The size correction (after Kumagai and Oba) uses a static permittivity of 11.1 to 11.9 by axis, from our DFT code's perturbation theory with r²SCAN. That functional gives this crystal a direct gap of only 0.48 eV, so the permittivity is a rough one, from a coarse k-mesh that avoids the points of high symmetry.", "Aligned by the mean electrostatic potential, HSE06's valence-band top lies 0.36 eV below r²SCAN+rVV10's, and its conduction-band bottom 0.16 eV above r²SCAN+rVV10's, whose gap is 0.46 eV with the supercell's settings. These values leave out spin–orbit coupling, which narrows the ground state's gap by 0.17 eV. Unless it is said below, a deep level stays put while those edges move, so its depth changes by that edge's shift.", "The level (0/−1) is shallow: no deeper state of its hole was found by a search that began in PBEsol, and a hydrogen-like model with a calculated band mass of 0.4 free-electron masses binds it by roughly 0.04 eV.", "At a charge of −1, it has 4 Te at 2.60 Å, where Zn had 4 Te at 2.68 Å.", "These energies put the crystal 28 meV per atom above its competing phases of other formulas, which is within the functional's error, so it is taken as level with them, which narrows the chemical potentials' range or fixes them.", "With the Fermi level at the valence-band top, the formation energy is 0.81 eV at a charge of +1. By these runs that charge is never stable, and in a larger cell the defect may not keep it.", "With the Fermi level less than 0.63 eV below the conduction-band bottom its energy is below zero, so it would form until it had pushed the Fermi level back."]}, "run_times": {"this_property": ["Our DFT code, r²SCAN single point, 2 runs (8 atoms): 7 s (4×4×4 k-mesh) and 31 s (200 k-points) on 4 vCPUs (Intel Xeon).", "Our DFT code, r²SCAN single point with band energies, 3 runs (8 atoms): from 6 s (5×5×5 k-mesh, bands at 3 k-points) to 46 s (5×5×5 k-mesh, bands at 97 k-points) on 4 vCPUs, summing to 63 s.", "Our DFT code, HSE06 single point with band energies (8 atoms, 75 k-points, bands at 2 k-points): 2.1 min on 16 vCPUs (AMD EPYC).", "Our DFT code, HSE06 single point (8 atoms, 75 k-points): 58 s on 16 vCPUs (AMD EPYC).", "Our DFT code, r²SCAN DFPT permittivity and Born charges with their ground state (8 atoms, 4×4×4 k-mesh): 3.7 min on 16 vCPUs (AMD EPYC).", "Our DFT code, r²SCAN DFPT Γ-point phonons with their ground state (8 atoms, 4×4×4 k-mesh): 13 min on 16 vCPUs (AMD EPYC).", "pydefect, finite-size charge corrections, 16 runs: 2 to 4 s each on 4 vCPUs, summing to 42 s.", "Its runs, timed or not, include those on the perfect crystal, and any on an element, but not those behind its hull of competing phases."]}}